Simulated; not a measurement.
{"material": "amorphous SiO₂/largely crystalline HfO₂ with an oxide layer of 75% Zr and 25% Nd", "family": "dipole layers between amorphous silica and largely crystalline hafnia", "design": {"dopant": "Zr", "codopant": "Nd", "share": 25}, "added_cations_1e14_per_cm2": {"Nd": 1.81, "Zr": 5.44}, "method": "Learned potentials made this structure. NEP89 quenched the two films, and PET-MAD relaxed them, and then, with every mass set to 25 u, melted the middle of the stack at 5000 K, held it at 3200 K for 4.5 ps, cooled it to 1400 K in 9 ps and then to 100 K, and relaxed it. r²SCAN in our DFT code at 500 eV (PAW, Γ point, dipole correction) then relaxed it for up to 12 steps, towards 0.12 eV/Å. Atoms tagged 0 stayed where the potentials put them, and those tagged 2 moved as one body. The undoped stacks' and crystalline oxides' values were calculated beforehand in our DFT code, with the same PAW files. A threshold shift is the vacuum step of a blank, which is the same stack with a layer of HfO₂, less this stack's. The learned potential is poor for open 4f shells, so it melted La in place of Nd, and only the DFT relaxation tells the two apart. There Nd is trivalent, with its 4f electrons held in the core, so their levels are left out of the gap.", "check_against_measurements": "This method missed its check: for six elements, differences between mean shifts were 0.32 V off, where 0.25 was allowed and predicting no change gives 0.44. That supports a large change's direction, and not its size. The other quantities are unchecked. No measured shift was compared for Nd. No measured shift was compared for Zr.", "limits": "There is no silicon channel, gate metal or fixed charge, and the layer was put at the interface by hand. The potentials have no explicit long-range electrostatics. PET-MAD's energies favour large dipoles more than r²SCAN's do, so it probably exaggerates differences between layers. The slab's free faces can set its gap. The melt's height is fixed by an assumed volume for each oxide, which the added thickness mostly repeats.", "note": "This is one small glass. Its step scatters from glass to glass by 0.6 to 1.2 V, depending on the layer, so only the mean of many is a prediction. A state's shares are as our DFT code divides it among the atoms, and another division would give other shares.", "caution": "Some of these results are doubtful; see the notes after them.", "zero_of_the_shifts": "The blank only adds HfO₂ to HfO₂, which should shift nothing, yet its vacuum step lies 0.26 ± 0.05 V from that of the stack with no layer, for an unknown cause. So the zero of these shifts is unsure by about that much, and those from the blank were mostly more negative than the measured ones. This layer's mean shift is negative from the blank and positive from the stack with no layer, so the calculation doesn't show which way it moves a threshold.", "threshold_shift_of_all_cells_V": {"mean": -0.208, "standard_error": 0.073, "cells": 128, "mean_from_the_stack_with_no_layer": 0.056}, "r2SCAN": {"vacuum_step_hafnia_less_silica_eV": -1.093, "slab_gap_eV": 3.958, "highest_filled_state_shares": {"O": 0.96, "Si": 0.04, "Hf": 0.0, "Zr": 0.0, "Nd": 0.0}, "lowest_empty_state_shares": {"O": 0.32, "Si": 0.02, "Hf": 0.03, "Zr": 0.63, "Nd": 0.0}, "threshold_shift_V": -0.729, "largest_force_left_eV_per_angstrom": 0.059, "dopants": {"Nd": {"effective_coordination_number": 4.65, "oxygen_bond_angstrom": 2.311, "share_of_its_oxygens_on_Si": 0.22, "share_of_its_oxygens_on_Hf": 0.67}, "Zr": {"effective_coordination_number": 4.78, "oxygen_bond_angstrom": 2.053, "share_of_its_oxygens_on_Si": 0.3, "share_of_its_oxygens_on_Hf": 0.7}}, "Si_O_Si_bridges": 43, "oxygens_on_one_Si": 11, "O_O_bonds": 0}, "structure_from_the_learned_potentials": {"cell_angstrom": [10.5, 10.5, 29.0], "elements": "O O Si O O O O O O Si Si Si Si O O Si O Si O O O Si Si O O Si O O Si O O O O Si O Si Si O O Si O O O O O O O O Si O O O Si O O O O Si Si Si Si O Si Si O O O O O Si O O Hf O O Hf O Hf Hf O O O Hf Hf O O Hf O Hf O Hf O O O Hf O Hf O O O O O Hf O O O O O O O O O O O O O O O O Hf O O Hf Hf O O O Hf O O Hf Hf O O O Hf O O Hf Hf O Hf Hf Hf Zr Zr O O Zr Zr O O O Zr O O Zr O O Nd O O Nd O O O O", "tags": "11001001010010001110111011101010100111100110100101100101011000010011101021212121212121112222221211111221222211121111211111121122221122221221212211111111111111111111111", "positions_angstrom": [[9.738, 2.112, 16.234], [4.271, 8.428, 9.767], [0.344, 5.976, 6.089], [9.718, 9.804, 5.278], [4.297, 2.869, 10.353], [4.152, 6.838, 7.776], [7.251, 0.693, 5.162], [8.264, 3.163, 17.935], [0.529, 8.757, 7.396], [6.742, 9.929, 11.297], [0.458, 9.596, 8.768], [3.5, 6.407, 6.349], [5.247, 6.055, 12.966], [6.832, 5.11, 6.639], [0.654, 3.058, 7.82], [5.507, 4.121, 6.507], [6.783, 10.273, 9.713], [9.07, 8.14, 10.725], [7.858, 5.53, 8.985], [6.113, 8.684, 7.781], [1.633, 2.526, 10.202], [5.569, 3.575, 9.602], [7.294, 5.702, 10.612], [4.323, 5.068, 5.892], [10.231, 7.396, 11.482], [1.983, 10.024, 11.347], [4.12, 6.652, 11.853], [5.189, 3.599, 8.015], [0.499, 2.129, 9.104], [5.562, 2.706, 5.635], [0.877, 5.093, 14.442], [8.28, 10.356, 7.365], [6.748, 0.618, 12.397], [6.818, 10.139, 8.048], [4.544, 0.043, 5.245], [2.983, 2.335, 11.106], [3.783, 3.323, 13.923], [5.59, 8.934, 11.831], [9.595, 9.068, 9.495], [5.759, 1.071, 5.799], [3.595, 9.379, 7.396], [6.681, 5.978, 12.286], [6.939, 2.727, 10.001], [9.48, 6.137, 7.018], [2.83, 3.053, 12.577], [8.721, 3.647, 7.369], [3.735, 7.748, 5.387], [1.622, 9.413, 9.884], [0.486, 8.895, 5.762], [9.543, 2.376, 9.748], [7.718, 7.323, 10.502], [1.92, 6.02, 6.566], [4.563, 8.34, 8.2], [8.437, 4.584, 11.141], [1.916, 9.595, 5.317], [5.794, 5.049, 10.208], [0.292, 7.362, 5.192], [4.236, 8.195, 11.344], [8.394, 3.04, 10.7], [8.717, 0.44, 5.894], [3.476, 9.358, 5.768], [0.119, 4.393, 5.61], [10.071, 3.192, 6.604], [8.398, 2.996, 16.262], [9.642, 1.796, 5.892], [0.574, 0.648, 8.392], [2.858, 8.795, 11.988], [3.077, 0.725, 11.301], [4.623, 4.652, 13.51], [8.234, 5.179, 7.506], [8.321, 9.399, 11.654], [5.866, 0.78, 7.395], [6.67, 5.957, 22.312], [8.433, 0.464, 18.045], [4.921, 7.07, 22.021], [6.587, 6.967, 18.521], [6.668, 4.584, 23.784], [4.89, 4.222, 19.7], [1.422, 3.293, 23.412], [2.894, 6.669, 16.404], [3.171, 4.584, 23.782], [6.717, 0.485, 20.154], [8.421, 8.543, 23.408], [1.549, 8.395, 15.935], [1.423, 9.798, 21.825], [10.127, 0.508, 20.102], [8.408, 4.376, 19.714], [10.158, 3.174, 19.739], [3.169, 5.957, 22.309], [3.17, 9.834, 23.784], [10.171, 0.71, 22.308], [10.17, 4.586, 23.784], [3.171, 2.143, 23.838], [6.671, 7.393, 23.836], [1.489, 9.737, 19.702], [1.422, 4.548, 21.828], [10.246, 7.028, 18.588], [10.11, 5.703, 20.168], [3.13, 3.162, 19.583], [1.361, 0.611, 18.191], [5.093, 7.137, 14.171], [8.419, 4.548, 21.829], [8.421, 3.293, 23.411], [6.697, 8.503, 19.806], [10.171, 2.145, 23.836], [3.17, 7.393, 23.834], [4.921, 1.822, 22.021], [10.171, 7.396, 23.836], [3.0, 3.554, 15.35], [3.21, 8.432, 19.934], [8.567, 8.332, 17.89], [8.419, 9.798, 21.824], [0.086, 9.763, 16.143], [3.288, 9.353, 15.836], [6.6, 6.925, 16.484], [10.179, 8.501, 19.953], [8.42, 7.073, 22.02], [6.759, 5.697, 20.162], [8.435, 5.83, 18.164], [6.384, 0.956, 14.404], [1.224, 3.316, 17.648], [6.728, 3.164, 19.992], [10.257, 1.792, 18.217], [6.67, 0.707, 22.311], [3.206, 0.406, 20.162], [4.862, 8.216, 17.983], [10.17, 9.836, 23.777], [1.422, 8.543, 23.408], [4.92, 9.795, 21.827], [1.422, 1.825, 22.021], [8.475, 9.65, 19.686], [1.459, 4.231, 19.705], [4.922, 4.546, 21.826], [6.671, 2.143, 23.837], [6.671, 9.834, 23.783], [4.921, 8.541, 23.41], [3.151, 5.65, 20.214], [8.42, 1.824, 22.02], [3.17, 0.708, 22.312], [3.193, 6.946, 18.577], [1.42, 7.073, 22.019], [4.88, 9.672, 19.675], [10.17, 5.958, 22.312], [4.922, 3.292, 23.41], [9.258, 0.475, 12.655], [4.941, 8.215, 15.813], [8.381, 4.398, 15.491], [5.115, 0.423, 18.101], [1.624, 4.961, 16.164], [6.633, 1.755, 18.477], [8.482, 0.42, 14.431], [1.462, 5.728, 18.358], [4.902, 5.751, 18.396], [8.701, 9.666, 16.135], [8.777, 2.237, 12.085], [6.189, 9.802, 15.416], [8.493, 6.361, 15.965], [4.732, 2.022, 14.168], [5.167, 3.062, 18.0], [1.386, 6.421, 12.65], [0.647, 10.498, 12.144], [10.477, 6.641, 16.526], [3.265, 1.838, 17.477], [1.248, 7.924, 14.115], [1.463, 8.273, 18.143], [7.058, 2.081, 15.972], [8.605, 8.055, 14.994]]}, "structure_after_r2SCAN": {"cell_angstrom": [10.5, 10.5, 29.0], "elements": "O O Si O O O O O O Si Si Si Si O O Si O Si O O O Si Si O O Si O O Si O O O O Si O Si Si O O Si O O O O O O O O Si O O O Si O O O O Si Si Si Si O Si Si O O O O O Si O O Hf O O Hf O Hf Hf O O O Hf Hf O O Hf O Hf O Hf O O O Hf O Hf O O O O O Hf O O O O O O O O O O O O O O O O Hf O O Hf Hf O O O Hf O O Hf Hf O O O Hf O O Hf Hf O Hf Hf Hf Zr Zr O O Zr Zr O O O Zr O O Zr O O Nd O O Nd O O O O", "tags": "11001001010010001110111011101010100111100110100101100101011000010011101021212121212121112222221211111221222211121111211111121122221122221221212211111111111111111111111", "positions_angstrom": [[9.972, 2.167, 16.002], [4.308, 8.437, 9.763], [0.344, 5.976, 6.089], [9.718, 9.804, 5.278], [4.327, 2.891, 10.348], [4.152, 6.838, 7.776], [7.251, 0.693, 5.162], [8.51, 3.222, 17.714], [0.529, 8.757, 7.396], [6.805, 9.909, 11.273], [0.458, 9.596, 8.768], [3.5, 6.407, 6.349], [5.294, 5.998, 12.889], [6.832, 5.11, 6.639], [0.654, 3.058, 7.82], [5.507, 4.121, 6.507], [6.816, 10.271, 9.698], [9.099, 8.13, 10.708], [7.87, 5.568, 8.965], [6.113, 8.684, 7.781], [1.666, 2.516, 10.186], [5.595, 3.584, 9.593], [7.326, 5.715, 10.586], [4.323, 5.068, 5.892], [10.275, 7.36, 11.404], [2.058, 9.998, 11.258], [4.156, 6.628, 11.795], [5.189, 3.599, 8.015], [0.516, 2.124, 9.103], [5.562, 2.706, 5.635], [1.203, 5.148, 14.22], [8.28, 10.356, 7.365], [6.816, 0.64, 12.31], [6.818, 10.139, 8.048], [4.544, 0.043, 5.245], [3.03, 2.288, 11.063], [3.878, 3.256, 13.852], [5.661, 8.913, 11.83], [9.599, 9.082, 9.486], [5.759, 1.071, 5.799], [3.595, 9.379, 7.396], [6.741, 5.956, 12.242], [6.967, 2.743, 9.986], [9.48, 6.137, 7.018], [2.884, 2.915, 12.57], [8.721, 3.647, 7.369], [3.735, 7.748, 5.387], [1.659, 9.347, 9.827], [0.486, 8.895, 5.762], [9.566, 2.334, 9.775], [7.73, 7.342, 10.482], [1.92, 6.02, 6.566], [4.563, 8.34, 8.2], [8.493, 4.612, 11.073], [1.916, 9.595, 5.317], [5.822, 5.065, 10.178], [0.292, 7.362, 5.192], [4.311, 8.185, 11.33], [8.417, 3.059, 10.694], [8.717, 0.44, 5.894], [3.476, 9.358, 5.768], [0.119, 4.393, 5.61], [10.071, 3.192, 6.604], [8.629, 3.044, 16.049], [9.642, 1.796, 5.892], [0.574, 0.648, 8.392], [2.922, 8.784, 11.943], [3.168, 0.674, 11.151], [4.704, 4.566, 13.371], [8.234, 5.179, 7.506], [8.382, 9.393, 11.635], [5.866, 0.78, 7.395], [6.909, 6.021, 22.081], [8.644, 0.517, 17.819], [5.16, 7.134, 21.79], [6.815, 7.037, 18.318], [6.908, 4.648, 23.553], [5.134, 4.3, 19.468], [1.662, 3.357, 23.181], [3.098, 6.748, 16.224], [3.411, 4.648, 23.552], [6.936, 0.558, 19.915], [8.66, 8.607, 23.177], [1.739, 8.489, 15.758], [1.663, 9.862, 21.595], [10.367, 0.567, 19.851], [8.639, 4.421, 19.487], [10.38, 3.222, 19.524], [3.409, 6.021, 22.079], [3.409, 9.898, 23.553], [10.41, 0.774, 22.077], [10.41, 4.65, 23.554], [3.41, 2.207, 23.608], [6.91, 7.457, 23.606], [1.716, 9.816, 19.476], [1.661, 4.612, 21.598], [10.459, 7.089, 18.39], [10.341, 5.755, 19.946], [3.361, 3.245, 19.333], [1.639, 0.697, 17.966], [5.141, 7.081, 14.073], [8.658, 4.612, 21.598], [8.66, 3.357, 23.181], [6.917, 8.576, 19.595], [10.41, 2.209, 23.605], [3.409, 7.457, 23.604], [5.16, 1.886, 21.791], [10.41, 7.46, 23.605], [3.163, 3.534, 15.299], [3.433, 8.508, 19.727], [8.77, 8.37, 17.707], [8.658, 9.862, 21.593], [0.266, 9.833, 16.0], [3.483, 9.417, 15.615], [6.816, 6.982, 16.283], [10.391, 8.56, 19.747], [8.659, 7.136, 21.79], [6.984, 5.756, 19.933], [8.658, 5.878, 17.943], [6.534, 0.979, 14.311], [1.428, 3.391, 17.452], [6.964, 3.223, 19.764], [10.504, 1.843, 17.982], [6.91, 0.771, 22.081], [3.437, 0.48, 19.945], [5.078, 8.298, 17.795], [10.409, 9.9, 23.547], [1.661, 8.607, 23.177], [5.16, 9.859, 21.596], [1.661, 1.889, 21.79], [8.692, 9.715, 19.465], [1.671, 4.29, 19.492], [5.161, 4.61, 21.596], [6.911, 2.207, 23.607], [6.91, 9.898, 23.552], [5.16, 8.605, 23.18], [3.38, 5.711, 19.995], [8.66, 1.888, 21.79], [3.41, 0.771, 22.082], [3.408, 7.018, 18.391], [1.66, 7.137, 21.789], [5.1, 9.763, 19.444], [10.409, 6.022, 22.082], [5.161, 3.356, 23.179], [9.356, 0.538, 12.52], [5.102, 8.248, 15.661], [8.618, 4.438, 15.266], [5.298, 0.527, 17.868], [1.818, 5.051, 15.998], [6.846, 1.83, 18.232], [8.632, 0.45, 14.293], [1.681, 5.798, 18.162], [5.121, 5.835, 18.176], [8.883, 9.686, 15.96], [8.778, 2.322, 12.111], [6.384, 9.815, 15.29], [8.688, 6.393, 15.759], [4.834, 1.973, 14.143], [5.411, 3.168, 17.771], [1.54, 6.548, 12.5], [0.733, 10.521, 12.022], [10.695, 6.672, 16.32], [3.485, 1.989, 17.281], [1.349, 8.046, 13.965], [1.672, 8.336, 17.952], [7.266, 2.146, 15.807], [8.813, 8.089, 14.802]]}, "notes_on_the_results": {"known_limit": "Where our DFT code holds a lanthanide's 4f shell in the core, it uses pslibrary's PAW files with an added f projector. That projector was set by agreement with VASP, so a repeat in VASP isn't wholly independent. "}, "run_times": ["melt and quench of 2 cells with the learned potential PET-MAD, 64 runs (167 atoms): 2,151 to 5,577 s each on 4 vCPUs (AMD EPYC, Intel Xeon).", "r²SCAN relaxation in our DFT code, 128 runs (167 atoms): 138 to 775 s each on 16 vCPUs (AMD EPYC, Intel Xeon).", "HSE06 single point in our DFT code, 4 runs (167 atoms): 468 to 963 s each on 16 vCPUs (AMD EPYC, Intel Xeon)."]}